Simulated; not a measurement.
{"formula": "CaLaCrWO6", "space_group": "Pc", "property": "a calculation that gave no result", "of": {"calculation": "magnetocrystalline anisotropy", "settings": {"functional": "r2SCAN", "self-consistent": false}}, "method": {"name": "magnetocrystalline anisotropy, for the crystal as relaxed in r²SCAN+U (U = 1 eV on Cr and 3 eV on W)", "program": "dft"}, "notes": ["The remaining notes are on the crystal's structure and ground state.", "The gap in r²SCAN+U may be too narrow, but a U on Mo or W can also open a gap in a crystal that is really a metal.", "The magnetic orders were compared without spin–orbit coupling, which is strong on W, and can change which is lowest.", "r²SCAN+U can choose the wrong magnetic order, or give one to a crystal that really has none."], "caution": "The crystal's structure or ground state is in some doubt; see the notes after the results.", "structure": {"cell": {"a": 5.516, "b": 5.611, "c": 9.573, "beta": 125.83}, "sites": [["Ca", "2a", 0, 0.2012, 0], ["La", "2a", 0.4799, 0.288, 0.5045], ["Cr", "2a", 0.7369, 0.2498, 0.2512], ["W", "2a", 0.2386, 0.2502, 0.7524], ["O", "2a", 0.0652, 0.0363, 0.2915], ["O", "2a", 0.3999, 0.4574, 0.2082], ["O", "2a", 0.4893, 0.0309, 0.707], ["O", "2a", 0.5773, 0.2659, 1.003], ["O", "2a", 0.909, 0.227, 0.4996], ["O", "2a", 0.9831, 0.4636, 0.7997]], "relaxed_in": "r²SCAN+U (U = 1 eV on Cr and 3 eV on W)", "starting_structure": "a calculated one from the Alexandria database"}, "ground_state": {"method": "r²SCAN+U", "program": "dft", "energy_above_hull_meV_per_atom": 74, "magnetic_order": "ferrimagnetic"}, "notes_on_the_results": {"notes": ["The anisotropy is not settled, since the spins' response to spin–orbit coupling comes out unstable. An unstable response may be the method's fault, or the calculated collinear order may be no minimum.", "The remaining notes are on the crystal's structure and ground state.", "The lowest calculated mixture of competing phases rests on the fitted energy of W, with which that metal's compounds are usually off by 0.1 eV for each of its atoms, and seldom by over 0.3. Alloys and other metal-rich compounds of W are left out in r²SCAN+U, and one of them might lower the mixture.", "In rougher runs, whose k-points may differ, another magnetic order lies only 2.5 meV per Cr or W atom above the one that is given, and has a gap in r²SCAN+U that is about 0.5 eV wider."]}, "run_times": {"this_calculation": ["r²SCAN single point with force-theorem magnetic anisotropy, stopped by an error, 3 runs (20 atoms, 32 k-points, spin-polarised): 50 to 98 s each on 16 vCPUs (AMD EPYC), summing to 3.4 min."]}}